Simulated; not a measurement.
{"formula": "C7H7LaN2O8", "space_group": "P-1", "property": "surface energy and band edges", "of": {"face": "(1 0 -1)", "termination": "H (out of HO3), with N at 0.14 Å, H at 0.43 Å, C at 0.54 Å, C at 0.77 Å, C (out of C2H) at 1.59 Å, half a plane of H at 1.73 Å, CH (out of C2H) at 1.87 Å, HN at 2.25 Å, O at 2.37 Å, CO at 2.57 Å, 3 O (out of HO3) at 3.49 Å and C at 4.05 Å beneath it as cut"}, "method": {"name": "r²SCAN+rVV10 on a slab", "program": "dft"}, "notes": ["The cut isn't flat, but goes round some atoms.", "The slab is bare and stoichiometric. A learned potential (PET-OMat) chose its cut and starting positions, from which r²SCAN+rVV10 relaxed it, with its middle held.", "The remaining notes are on the crystal's structure and ground state.", "The gap in r²SCAN+rVV10 is typically 20 to 30% too narrow, by our tests."], "caution": "Some of these results are doubtful; see the notes after them.", "structure": {"cell": {"a": 7.861, "b": 8.631, "c": 8.721, "alpha": 115.24, "beta": 99.72, "gamma": 97.32}, "sites": [["La", "2i", 0.1624, 0.4206, 0.1781], ["C", "2i", 0.0716, 0.9938, 0.07], ["C", "2i", 0.1127, 0.3463, 0.7526], ["C", "2i", 0.2298, 0.2216, 0.7465], ["C", "2i", 0.2436, 0.09, 0.5899], ["C", "2i", 0.4194, 0.1288, 0.8985], ["C", "2i", 0.4324, -0.0043, 0.7414], ["C", "2i", 0.4412, 0.5263, 0.5659], ["O", "2i", 0.0119, 0.3264, 0.6159], ["O", "2i", 0.0547, 0.8492, 0.0749], ["O", "2i", 0.078, 0.7057, 0.7104], ["O", "2i", 0.1172, 0.4672, 0.9031], ["O", "2i", 0.1921, 0.1275, 0.1672], ["O", "2i", 0.2851, 0.529, 0.5049], ["O", "2i", 0.2968, 0.7315, 0.2505], ["O", "2i", 0.4913, 0.4375, 0.2794], ["N", "2i", 0.3155, 0.2388, 0.9009], ["N", "2i", 0.3431, 0.9755, 0.588], ["H", "2i", 0.0229, 0.7182, 0.6084], ["H", "2i", 0.1614, 0.6338, 0.6626], ["H", "2i", 0.1728, 0.076, 0.4648], ["H", "2i", 0.2243, 0.7801, 0.187], ["H", "2i", 0.3213, 0.817, 0.3769], ["H", "2i", 0.4938, 0.1483, 0.0242], ["H", "2i", 0.4816, 0.0936, 0.2596]], "relaxed_in": "r²SCAN+rVV10", "starting_structure": "a measured one from the Crystallography Open Database", "slab": {"atoms": 150, "thickness_A": 18.6, "surface_cell": {"a": 8.63, "b": 10.38, "gamma": 67.9}}}, "values": {"surface_energy_J_per_m2": null, "ionisation_energy_eV": null, "electron_affinity_eV": null}, "ground_state": {"method": "r²SCAN+rVV10", "program": "dft", "energy_above_hull_meV_per_atom": 149, "magnetic_order": "none"}, "notes_on_the_results": {"notes": ["More than 3.5 Å below the face, neighbouring atoms move 0.5 Å against each other as the slab relaxes, so it may no longer be a piece of this crystal. So its figures are unreliable, and none is given as a value.", "The cut breaks only hydrogen bonds, 4.8 H···O (1.79 to 1.81 Å) and 2.4 H···N (1.73 Å) per nm², for the two new faces together."], "on_the_method": {"known_error": "None applies, since it gives no value."}}, "run_times": {"this_property": ["The learned potential PET-OMat, first guess at the structure, which DFT may not use (50 atoms): 28 s on 4 vCPUs (AMD EPYC).", "The learned potential PET-OMat, screening and relaxations of candidate slabs, 4 runs: from 4.5 min (at most 128 atoms, 1 face) to 16 min (at most 200 atoms, 7 faces) on 16 vCPUs, summing to 34 min.", "r²SCAN+rVV10 relaxation in a fixed cell, 6 runs (cell with vacuum): from 88 s (100 atoms, 4 k-points, 12 steps) to 5.5 min (250 atoms, 4 k-points, 9 steps) on 16 vCPUs (Intel Xeon), summing to 19 min.", "r²SCAN+rVV10 single point, 11 runs: from 9 s (50 atoms, 36 k-points) to 1.9 min (250 atoms, 4 k-points, cell with vacuum) on 16 vCPUs (Intel Xeon), summing to 7.5 min.", "r²SCAN+rVV10 single point with band energies, 5 runs: from 9 s (50 atoms, 18 k-points, bands at 1 k-point) to 3.4 min (250 atoms, 4 k-points, bands at 14 k-points, cell with vacuum) on 16 vCPUs (Intel Xeon), summing to 7.5 min.", "HSE06 single point with band energies (50 atoms, 18 k-points, bands at 3 k-points): 20 s on 32 vCPUs (AMD EPYC).", "HSE06 single point, 2 runs (cell with vacuum): 2.7 min (100 atoms, 4 k-points) and 2.9 min (150 atoms, 2 k-points) on 16 vCPUs (Intel Xeon).", "Together these used 20 vCPU-hours.", "These runs were for 3 cuts of its faces together."]}}